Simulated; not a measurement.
{"formula": "ZnAlF5", "space_group": "C2/c", "property": "orbital make-up of the electronic states", "method": {"name": "r²SCAN, with Löwdin's projections of the states", "program": "our DFT code", "known_error": "In our tests on 61 crystals, our DFT code and VASP agreed within 0.05 eV on a centre and 1 point on a share nine times in ten, but another choice of orbitals often changes a share by 10 to 60% of itself, and typically moves a centre by 0.1 eV, or by 0.3 for an early metal's d and 0.7 for a metal's p."}, "notes": ["Our DFT code projects the states on free atoms' orbitals, made orthogonal by Löwdin's method, and our own script averages over energy, so counts and shares are approximate.", "A shell's centre is the mean energy of the middle 80% of its filled states, over all its element's atoms, and its marks are the means around their 10% and 90% points. Its count includes its share of the bonds, so a formally empty shell has one too.", "What a shell has below the lowest energy that is counted, as in the 2s bands of N, O and F, is left out, so its count can be short.", "In our tests against measurement (in arXiv:1505.05245 and arXiv:2007.11150), r²SCAN put the d states of Zn and Cd 1.6 to 3.2 eV too high.", "Energies are from the valence-band top, and states are counted down to −12 eV, or −17 for Zn 3d. A shell may have gaps between its marks, so its centre is a mean and needn't be a level. Weight in a distant band can pull a mark far out, and the centre too.", "The shares of the highest filled and the lowest empty state are means over any states that are degenerate with them. Those within 0.3 eV can differ, since a flatter band nearby can outweigh that state.", "The remaining notes are on the crystal's structure and ground state.", "The gap of a halide in r²SCAN is typically 25 to 35% too narrow, by our tests."], "caution": "Some of these results are doubtful; see the notes after them.", "structure": {"cell": {"a": 8.154, "b": 6.136, "c": 7.081, "beta": 115.64}, "sites": [["Zn", "4e", 0, 0.5063, 0.25], ["Al", "4a", 0, 0, 0], ["F", "4e", 0, 0.9592, 0.25], ["F", "8f", 0.0154, 0.2931, 0.4834], ["F", "8f", 0.2423, 0.0264, 0.1237]], "relaxed_in": "r²SCAN", "starting_structure": "a calculated one from the Alexandria database"}, "values": {"filled_shells": {"Zn 3d": {"electrons_per_atom": 10.0, "centre_eV": -2.49, "lower_mark_eV": -4.1, "upper_mark_eV": -0.5}, "Al 3p": {"electrons_per_atom": 0.5, "centre_eV": -3.76, "lower_mark_eV": -5.3, "upper_mark_eV": -1.4}, "F 2p": {"electrons_per_atom": 5.7, "centre_eV": -2.28, "lower_mark_eV": -4.8, "upper_mark_eV": -0.5}}, "shares_within_0.3_eV_of_the_valence_band_top_percent": {"F 2p": 61, "Zn 3d": 37, "the rest": 2}, "shares_within_0.3_eV_of_the_conduction_band_bottom_percent": {"F 2p": 4, "Al 3p": 2, "Zn 3d": 1, "the rest": 94}, "shares_of_the_highest_filled_state_percent": {"F 2p": 60, "Zn 3d": 38, "the rest": 2}, "shares_of_the_lowest_empty_state_percent": {"F 2p": 2, "Zn 3d": 1, "the rest": 97}}, "ground_state": {"method": "r²SCAN", "program": "our DFT code", "energy_above_hull_meV_per_atom": 43, "magnetic_order": "none"}, "notes_on_the_results": {"notes": ["The rest of the states lies in shells that aren't named, such as most elements' outer s, or in no orbital, as between the atoms. At the conduction-band bottom it is so large that the named shells are a poor description. Most metals' empty p shells aren't projected on, so their neighbours' counts and shares take in part of that weight."]}, "run_times": {"this_property": ["Our DFT code, r²SCAN single point with density of states (14 atoms, 144 k-points, 1,296-point k-mesh for the density of states): 21 s on 16 vCPUs (AMD EPYC)."]}}